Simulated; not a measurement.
{"film": "amorphous In–Ga–Zn oxide (In:Ga:Zn = 4:1:1)", "defect": "one added H", "method": "Plane-wave PAW DFT in VASP 6.6.1, with the potentials In_d, Ga_d_GW, Zn, O and H, at 450 eV, in a periodic amorphous cell of about 72 metal atoms, made self-consistent at the one k-point (¼, ¼, ¼). Each run begins with a rough one in PBEsol, which in a charged cell gives a BRMIX warning, as it starts from neutral atoms. Every run is a single point at a structure that r²SCAN relaxed in our DFT code, in a cell that a learned potential had quenched. A defect's structure is a minimum from a search about one site. It needn't be the lowest there, nor its charge the stable one. The cell has one defect for about 100 O, and a uniform background cancels any charge. Its O are matched to the perfect film's by the least movement, which also names any vacant site, and a distance from the defect is from the nearest of that site and its H. r²SCAN and LAK are meta-GGAs, and HSE06 is a screened hybrid. A quadrupole coupling, as NMR sees it, is C_Q = eQV_zz/h, where V_zz is the largest principal value in size of the electric field gradient at the nucleus, with the atoms at rest and no spin. η is that tensor's asymmetry, from 0 to 1, and near 1 the sign of C_Q means little. Q is 2.85783 for ²H, −25.58 for ¹⁷O, 772 for ¹¹⁵In, 107 for ⁷¹Ga and 122 for ⁶⁷Zn, in mb (Pyykkö, Mol. Phys. 116, 1328, 2018), the last good to 8%. The cores are frozen, so their polarisation is left out. The atoms described are any H, any hydroxyl's O, the nearest metal to any H on metal and, where electrons are trapped, the nearby metal or pair of metals whose spheres gain most s electrons in r²SCAN. Beside an H, those must also match the metals that hold the electrons in our DFT code. If that leaves no O or no metal, the most changed one is added, which is that within 4 Å whose 1s level the defect moves most, up or down. In, Ga and Zn count as bonded to O within 2.65, 2.35 and 2.5 Å, and to H within 2.45, 2.2 and 2.25, and H to O within 1.3.", "film's_making": "The film is modelled by 7 cubic, periodic and stoichiometric cells of 174 atoms, with no surface and no hydrogen of their own. A learned potential cooled each from a melt, at 10 K/ps from 1,900 to 700 K, at no pressure. 1 more of this film's cells was dropped for beginning to crystallise. r²SCAN relaxed the cells to zero pressure, though a cube keeps a shear stress of about 1 GPa, and aged them: it put a vacancy (neutral, and +2) or a proton at each O, or a hydride beside each metal atom, relaxed, undid that and relaxed again, and kept any form that was over 0.04 eV lower with no O–O or metal–metal bond. A wider search can still find lower ones. A sputtered or ALD film isn't made so, and its structure may differ.", "known_errors": "Against PySCF's r²SCAN with all electrons in 11 small molecules, the gradients at In, Ga and Zn were on average 10 to 12% too small with the usual potentials, and 2 to 4% with semicore ones, which free the next s and p shells. With either they were about 4% too small at O, and 3% too large at H. In four cells of amorphous InGaZnO₄, semicore potentials raised In's by 10%, Ga's by 9% and Zn's by 4%. No value here is corrected for that. In five defects' cells with the usual potentials, a cutoff of 600 eV or four k-points moved an element's in r²SCAN by under 1% on average. No larger cell was tried, and no second code has repeated a film.", "lab_check": "Against seven measured couplings of Zn, Ga and O in crystalline oxides and hydroxides, r²SCAN's median miss was 20%, which misses our bar of 15%, LAK's 20% and HSE06's 18%. r²SCAN's were 20 to 26% too small at three Ga, 43% at the one Zn, and up to 17% too large at three O. With semicore potentials, which we tried afterwards, its median miss was 18%. We found none at In or H, or in a film.", "series": "Quadrupole couplings: added H atoms in amorphous In–Ga–Zn oxide (In:Ga:Zn = 4:1:1)", "cell": {"name": "cell 5, site 151", "atoms_with_no_defect": "In48 Ga12 Zn12 O102", "side_Å": 13.17, "film's_density_g/cm³": 6.37}, "charge": "−1", "hydrogen_is": "H on metal", "atoms_within_4_Å_of_the_defect_or_described_below,_by_their_numbers_in_this_cell,_xyz_in_Å": "H 174: 0.00 0.00 0.00; Zn 64: 0.55 1.39 -0.43; In 27: 1.15 -1.66 -1.21; O 144: -1.74 -0.70 1.88; O 73: -1.25 -1.75 -1.58; O 108: 0.76 -0.18 -2.59; O 110: 0.58 -2.56 0.71; O 86: 2.60 -0.87 0.05; O 163: -0.88 2.64 0.37; Ga 51: -0.36 -0.20 2.91; In 38: -2.27 -1.88 0.28; In 35: -2.38 1.32 1.25; O 168: 1.82 2.31 1.01; O 143: 1.57 -0.11 2.76; O 151: -3.17 -0.03 -0.26; In 37: -1.40 -0.17 -2.89; O 90: 1.11 2.77 -1.63; O 136: -0.81 1.58 2.95; In 19: 2.20 -1.94 1.83; O 132: -1.98 1.78 -2.53; Ga 56: 0.34 3.50 1.59; Ga 49: 3.88 0.44 0.00", "about_this_form": ["This form came from a search for H on metal, which usually isn't the lowest at this charge: in r²SCAN a hydroxyl beside a metal–metal bond is often lower."], "nuclei": [{"nucleus": "²H of atom 174", "is": "an H on metal", "neighbours_(and_how_many_O_each_metal_has)": "Zn at 1.56 Å (3 O), In at 2.35 Å (6 O); nearest O at 2.66 and 2.67 Å", "C_Q_MHz": {"r²SCAN": 0.064, "LAK": 0.067, "HSE06": 0.065}, "η": {"r²SCAN": 0.2, "LAK": 0.22, "HSE06": 0.21}}, {"nucleus": "¹⁷O of atom 86", "is": "the most changed O within 4 Å", "neighbours_(and_how_many_O_each_metal_has)": "Ga at 1.83 Å (4 O), In at 2.08 Å (6 O), In at 2.12 Å (5 O)", "from_the_defect_Å": 2.74, "in_the_perfect_film": "Ga at 1.87 Å (4 O), Zn at 2.06 Å (5 O), In at 2.15 Å (6 O), In at 2.15 Å (5 O)", "moved_from_there_Å": 0.84, "in_the_perfect_film_in_r²SCAN": {"C_Q_MHz": 3.25, "η": 0.41}, "C_Q_MHz": {"r²SCAN": 5.37, "LAK": 5.0, "HSE06": 5.6}, "η": {"r²SCAN": 0.69, "LAK": 0.74, "HSE06": 0.66}}, {"nucleus": "⁶⁷Zn of atom 64", "is": "the nearest metal to an H on metal", "neighbours": "O at 1.92, 2.06 and 2.13 Å; H at 1.56 Å; nearest metal Ga at 2.93 Å", "from_the_defect_Å": 1.56, "in_the_perfect_film": "O at 1.94, 2.06, 2.07, 2.20 and 2.20 Å; nearest metal Ga at 3.00 Å", "moved_from_there_Å": 0.32, "in_the_perfect_film_in_r²SCAN": {"C_Q_MHz": 18.0, "η": 0.74}, "C_Q_MHz": {"r²SCAN": -38.9, "LAK": -39.2, "HSE06": -40.8}, "η": {"r²SCAN": 0.42, "LAK": 0.42, "HSE06": 0.4}}], "other_atoms_within_4_Å": {"columns": "the atom (and its neighbours), its distance from the defect in Å, C_Q in MHz in the perfect film in r²SCAN, the same here in r²SCAN, LAK and HSE06, and η here in r²SCAN", "rows": ["In 27 (6 O and 1 H, was 6 O) 2.35 193 261 260 271 0.35", "O 144 (In2Ga) 2.66 -3.69 4.16 3.82 4.38 0.97", "O 73 (In4) 2.67 -1.62 2.34 2.10 2.52 0.72", "O 108 (In3, was In3Zn) 2.70 -2.39 3.64 3.35 3.96 0.60", "O 110 (In2Ga) 2.72 4.84 3.24 2.91 3.49 0.78", "O 163 (In2GaZn) 2.81 -2.34 2.72 2.67 2.88 0.94", "Ga 51 (4 O) 2.94 25.6 32.3 32.4 33.5 0.32", "In 38 (5 O) 2.96 -172 177 176 185 0.65", "In 35 (6 O) 2.99 -90 -67 -67 -70 0.60", "O 168 (In2GaZn) 3.11 2.69 2.57 2.39 2.71 0.62", "O 143 (In3Ga) 3.18 1.80 2.40 2.34 2.40 0.22", "O 151 (In2Ga) 3.18 3.71 3.52 3.27 3.71 0.44", "In 37 (5 O) 3.21 -227 -221 -219 -232 0.50", "O 90 (In2Zn) 3.40 4.82 5.27 4.87 5.53 0.73", "O 136 (InGaZn, was InGaZn2) 3.44 3.51 4.07 3.86 4.21 0.41", "In 19 (5 O) 3.46 271 -211 -211 -221 0.71", "O 132 (In3) 3.67 5.01 4.89 4.52 5.16 0.53", "Ga 56 (5 O) 3.86 9.8 16.2 16.5 16.7 0.10", "Ga 49 (4 O) 3.91 -18.0 -16.5 -16.6 -17.2 0.34"]}, "run_times": ["r²SCAN ground state, with core levels and field gradients, in VASP, 2 runs (174 to 175 atoms): 583 to 697 s each on 16 vCPUs (AMD EPYC).", "LAK ground state, with core levels and field gradients, in VASP (175 atoms): 847 s on 16 vCPUs (AMD EPYC).", "HSE06 ground state, with core levels and field gradients, in VASP (175 atoms): 2,675 s on 16 vCPUs (Intel Xeon)."]}